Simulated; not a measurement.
{"formula": "ZnS", "space_group": "P6_3mc", "property": "point defect", "of": {"defect": "interstitial S"}, "method": {"name": "HSE06 supercell at one k-point, with the atoms relaxed from where r²SCAN left them after a search in PBEsol, and corrected for its size, with r²SCAN's changes of energy in a larger supercell of 96 atoms", "program": "VASP 6.6.1, with our DFT code for the band gap and the permittivities, and pydefect 0.10.1 for the correction", "known_error": "This sort of defect wasn't checked systematically, but donors' levels deeper than 0.1 eV were 0.3 eV from measured ones on average, and anion vacancies' 0.5 eV; those tests had no larger supercell and no relaxation in the hybrid."}, "notes": ["Charges from +2 to −2 were calculated, in a supercell of 48 atoms whose images lie 9.8 Å apart. There, at one mean-value k-point, away from Γ, VASP relaxed 19 defect structures with PBEsol, and then, with r²SCAN, the best at each charge that the defect held. A relaxation stops, often at its first step in the second functional, once it is predicted to gain under 4 meV more in the first or 8 meV in the second, and that gain is counted. One that runs out of steps may have up to 50 meV left. The size correction (after Kumagai and Oba) uses a static permittivity of 8.2 to 8.8 by axis.", "Each charge's spin was chosen at a k-point that splits degenerate levels, and in PBEsol unless another came close there, so a higher one may be the true one. Only the nearest neighbours are listed, so longer bonds may be left out.", "The remaining notes are on the crystal's structure and ground state.", "The gap in r²SCAN is typically 20 to 30% too narrow, by our tests."], "caution": "Some of these results are doubtful; see the notes after them.", "structure": {"cell": {"a": 3.806, "c": 6.245}, "sites": [["Zn", "2b", "1/3", "2/3", 0], ["S", "2b", "1/3", "2/3", 0.3743]], "relaxed_in": "r²SCAN", "starting_structure": "a measured one from the Crystallography Open Database"}, "values": {"host_band_gap_eV": 3.44, "stable_charges": [2, 1, 0, -2], "transition_levels": [{"charges": "+2/+1", "above_valence_band_eV": 0.16, "below_conduction_band_eV": 3.27}, {"charges": "+1/0", "above_valence_band_eV": 0.58, "below_conduction_band_eV": 2.86}, {"charges": "0/-2", "above_valence_band_eV": 3.18, "below_conduction_band_eV": 0.26}]}, "ground_state": {"method": "r²SCAN", "program": "our DFT code", "energy_above_hull_meV_per_atom": 0, "magnetic_order": "none"}, "notes_on_the_results": {"notes": ["VASP then relaxed the perfect cell and six of the defect's structures in HSE06, on the same lattice. The perfect cell's atoms hardly moved. The valence-band top is the perfect cell's highest level, moved by r²SCAN's step from its k-point to the true top, and the gap of 3.4 eV is HSE06's by our DFT code.", "With r²SCAN, VASP also relaxed the states that are stable or nearly so in a larger supercell, of 96 atoms whose images lie 12.5 Å apart, and corrected them likewise. That changed their energies by −0.03 eV at +2, −0.06 eV at +1, −0.11 eV at 0, −0.01 eV at −1 and +0.13 eV at −2. HSE06 wasn't run in that cell, and its energies at those charges are given the same changes. A still larger cell might move a level by up to as much again, either way.", "As the Fermi level rises through the gap, the defect's charge goes from +2 to +1, then 0, then −2. (+2/+1) lies 0.16 eV above the valence-band top and 3.27 eV below the conduction-band bottom. (+1/0) lies 0.58 eV above the valence-band top and 2.86 eV below the conduction-band bottom. (0/−2) lies 3.18 eV above the valence-band top and 0.26 eV below the conduction-band bottom. It takes more than one electron at once (negative U), and there the charge −1 lies 0.46 eV higher.", "Counting from the valence-band top, the study from r²SCAN's energies, in the same gap, has (+2/+1) at 0.00 eV; (+1/0) at 0.64 eV; (0/−2) at 3.12 eV.", "At a charge of −2, it has 6 Zn at 2.37 to 2.67 Å and 3 S at 2.85 Å. At a charge of 0, it has 1 S at 2.02 Å and 2 Zn at 2.28 to 2.33 Å, and one S atom has moved 1.1 Å away from it. At a charge of +1, with one unpaired electron and 74% of the atoms' spin on two S, it has 1 S at 1.96 Å and 1 Zn at 2.34 Å, and one S atom has moved 1.1 Å away from it. At a charge of +2, it has 2 S at 2.03 to 2.08 Å and 1 Zn at 2.39 Å, and 2 S atoms have moved 0.6 to 0.8 Å off their sites.", "The defect's own relaxation in HSE06 gained 0.05 eV at +2, 0.05 eV at +1, 0.03 eV at 0, 0.05 eV at −1 and 0.05 eV at −2.", "The following capture's numbers are only for information, and aren't settled, since one of its two states isn't counted as stable. At a charge of −2 the defect can capture a hole from the valence-band top, which frees 2.73 eV. The atoms then move, by 11.2 amu^½ Å in mass-weighted distance, and give 1.02 eV to phonons, so the emission peaks at 1.71 eV. Of that relaxation, 0.12 eV is the correction for the cell's size, mostly for the ions' polarisation beyond it. The motion and its forces are only those within the cell. By the forces that set off that motion, the phonons' mean energy is 17 meV, and so the Huang–Rhys factor is 60. That makes the band 0.31 eV wide at half its height in the cold, and 0.55 eV at 300 K. The two states' parabolas cross 0.71 eV up, which is the classical barrier to capture without light. Any error in HSE06's gap passes into these energies. This capture is at the level (−1/−2), 2.73 eV above the valence-band top and 0.71 eV below the conduction-band bottom. That isn't among the levels above, since the state at a charge of −1 misses being stable by 0.46 eV where it comes nearest. In that state, with one unpaired electron and 80% of the atoms' spin on two S, it has 3 Zn at 2.23 to 2.48 Å and 1 S at 2.61 Å, and one S atom has moved 1.3 Å away from it.", "That near the valence-band top, and at so high a charge, (+2/+1) may not lie in the gap at all, given the error of the correction for the cell's size. That near the conduction-band bottom, and at so high a charge, (0/−2) may not lie in the gap at all, given the error of the correction for the cell's size.", "HSE06 often makes so wide a gap too narrow, by a few tenths of an eV or, in the widest, by over 2 eV, so levels may lie further from one edge or both than is given, and one just inside the true gap may be missed.", "Another form of this crystal is 3 meV per atom lower, so this one may be unstable to a distortion that this supercell can't hold."]}, "run_times": {"this_property": ["Our DFT code, r²SCAN single point (4 atoms, 144 k-points): 4 s on 4 vCPUs (Intel Xeon 6975P-C).", "Our DFT code, HSE06 single point (4 atoms, 144 k-points): 5 s on 16 vCPUs (AMD EPYC).", "Our DFT code, r²SCAN single point with band energies (4 atoms, 320 k-points, bands at 4 k-points): 2 s on 4 vCPUs (AMD EPYC 9R45).", "Our DFT code, r²SCAN DFPT Γ-point phonons, permittivity and Born charges with their ground state (4 atoms, 245 k-points, further k-points of its own for the field's response): 39 s on 4 vCPUs (Intel Xeon Platinum 8488C).", "pydefect, finite-size charge corrections, 37 runs: 2 to 4 s each on 4 vCPUs (AMD EPYC), summing to 99 s.", "Its runs, timed or not, include those on the perfect crystal, and the semilocal search for the defect's structures."]}}